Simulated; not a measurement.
{"formula": "Sc6CoCu", "space_group": "I4/mmm", "property": "altermagnetism and spin splitting", "method": {"name": "r²SCAN", "program": "dft", "known_error": "Its classing of a given order agreed with a second analysis for all 137 antiferromagnets in our tests, so it is as sure as the calculated order and structure."}, "notes": ["In the calculated order, spins are opposed in half of the Co–Co pairs at 4.56 Å and in half at 6.45 Å. The real crystal's pattern can be another.", "The remaining notes are on the crystal's structure and ground state.", "r²SCAN puts the magnetic metals Cr, Fe and Co too low in energy beside many of their compounds, so one that has been made can seem unstable, most of all where that element is among its competing phases.", "r²SCAN can give a metal moments that are too large, or that the real one lacks, and can choose the wrong order."], "caution": "The crystal's structure or ground state is in some doubt; see the notes after the results.", "structure": {"cell": {"a": 4.56, "c": 16.11}, "sites": [["Sc", "4e", 0, 0, 0.2482], ["Sc", "8g", 0, 0.5, 0.0967], ["Co", "2a", 0, 0, 0], ["Cu", "2b", 0, 0, 0.5]], "relaxed_in": "r²SCAN", "starting_structure": "a calculated one from the Alexandria database"}, "values": {"is_altermagnet": false, "largest_spin_moment_within_a_sphere_μB": 1.39}, "ground_state": {"method": "r²SCAN", "program": "dft", "energy_above_hull_meV_per_atom": 59, "magnetic_order": "antiferromagnetic"}, "notes_on_the_results": {"notes": ["It isn't an altermagnet, since a translation takes one spin's atoms to the other's, which makes the two spins' bands the same at every k-point. None of the orders that were searched is one.", "The remaining notes are on the crystal's structure and ground state.", "In its magnetic order, a distortion strains the crystal by up to 0.2% and shifts atoms by up to 0.03 Å, which is averaged out in the structure that is given."]}}